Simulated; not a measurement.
{"formula": "Er2Re3Si5", "space_group": "P4/mnc", "property": "plasma frequency and Fermi velocity", "method": {"name": "r²SCAN", "program": "Our DFT code and BoltzTraP2 26.3.1", "known_error": "In our tests on 28 metals, its plasma frequencies missed the measured ones by 13% in the median and were mostly too high, most of all in the magnets Fe and FeSn, at 1.7 and 2.6 times the measured."}, "notes": ["BoltzTraP2 interpolated the bands from 100 irreducible k-points. The sums over the Fermi surface are at 300 K, without spin–orbit coupling. The plasma frequency is Drude's, unscreened. All electrons are taken to have one mean free path λ, which isn't calculated. Correlations that make electrons heavier are left out.", "The remaining notes are on the crystal's structure and ground state.", "Er is calculated as trivalent, with its 4f electrons held in the core, so their moment and levels are left out. Its PAW file is pslibrary's, regenerated with an added f projector that was set by agreement with VASP.", "The ground state's values with spin–orbit coupling are our DFT code's without it, plus the changes that VASP finds in r²SCAN, since our DFT code can't add it with our PAW files that hold 4f electrons in the core."], "structure": {"cell": {"a": 10.926, "c": 5.46}, "sites": [["Er", "8h", 0.0783, 0.2376, 0], ["Re", "4d", 0, 0.5, 0.25], ["Re", "8h", 0.353, 0.6242, 0], ["Si", "4e", 0, 0, 0.2427], ["Si", "8g", 0.1723, 0.6723, 0.25], ["Si", "8h", 0.1863, 0.4728, 0]], "relaxed_in": "r²SCAN", "starting_structure": "a calculated one from the Materials Project"}, "values": {"plasma_frequency_eV": 2.04, "rms_fermi_velocity_1e5_m_per_s": 2.68, "resistivity_times_mean_free_path_1e-16_ohm_m2": 34.6, "lowest_plasma_frequency_eV": 1.26, "highest_plasma_frequency_eV": 3.06, "resistivity_times_mean_free_path_along_best_axis_1e-16_ohm_m2": 16.7, "resistivity_times_mean_free_path_along_worst_axis_1e-16_ohm_m2": 74.4}, "ground_state": {"method": "r²SCAN", "program": "our DFT code", "energy_above_hull_meV_per_atom": 0, "magnetic_order_without_4f_moments": "none"}, "notes_on_the_results": {"notes": ["The plasma frequency is 1.26 eV in the ab plane and 3.06 along c, with a root mean square of 2.04. On their own k-mesh, these sums have 0.36 states per eV and atom at the Fermi level.", "The resistivity times λ is 74.4 × 10⁻¹⁶ Ω m² in the ab plane and 16.7 along c, with a harmonic mean of 34.6."]}, "run_times": {"this_property": ["Our DFT code, r²SCAN single point with band energies, 5 runs (40 atoms, 72 k-points): from 12 s (bands at 21 k-points) to 2.4 min (bands at 320 k-points) on 16 vCPUs, summing to 6.8 min.", "BoltzTraP2, band interpolation and Boltzmann transport, 3 runs (40 atoms, 12 bands): from 2 s (21 irreducible k-points) to 2 s (100 irreducible k-points) on 4 vCPUs (Intel Xeon), summing to 6 s.", "Together these used 1.8 vCPU-hours."]}}